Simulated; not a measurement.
{"material": "amorphous Nb₀.₆Ta₀.₄O₂.₅ on 4H-SiC", "family": "amorphous insulators on GaN and silicon carbide", "design": {"channel": "4H-SiC", "host": "Nb", "guest": "Ta", "share": 0.4, "nitrogen": 0}, "what": "one cell of amorphous Nb₀.₆Ta₀.₄O₂.₅", "formula": "Nb17Ta11O70", "method": "Quenched from the melt with the learned potential PET-MAD, which also gave the vibrations, and relaxed with its cell in r²SCAN (our DFT code). The gap with vibrations is from one snapshot, so its difference from the gap at rest is noisy. A gap is at Γ. It passes over one filled level for every 20 anions, and up to as many empty ones that are spread over fewer than ten atoms. The number of empty levels that are passed over is 0 in r²SCAN, 0 in HSE06, and in dielectric-dependent PBE0 0 at rest and 1 in the snapshot. So those four gaps may not all end on the same level. With no empty level passed over in each, and the same filled ones, the gaps would be 3.63, 4.68, 5.46 and 5.01 eV. Our DFT code is version 0.2.0, and VASP is version 6.6.1, in our patched build r10. PET-MAD gives forces in two ways, as the gradient of its energy and by a quicker direct prediction, which needn't agree with it. This cell was quenched with the gradient, and the glasses in the method's own check against measurements with the direct forces. The optical permittivity is from r²SCAN in VASP.", "check_against_measurements": {"summary": "Barriers for holes were compared with 18 photoemission values from three groups, mostly of simple oxides on GaN. A change of insulator within one group's values was 0.63 eV off, against 1.03 eV for predicting no change, but among the metal oxides alone it was hardly better than predicting no change. Barriers for electrons failed the same check (1.6 eV off, no better than no change), and oxynitrides, the interface's own dipole and the other properties are unchecked.", "properties": {"barrier for holes": {"bar": "missed, with an error in a change of 0.63 eV, where 0.5 was allowed and predicting no change gives 1.03", "least_change_taken_as_resolved": "0.65 eV"}}, "failed": {"barrier for electrons": "an error in a change of 1.63 eV, against a bar of 0.50 and 1.60 for predicting no change"}}, "known_limit": "Against 12 measured cases on GaN and SiC, ten of this method's conduction edges were within about 0.8 eV, as often high as low. MgO's was about 3 eV too low, and that of an oxide of Al and Ti 1.5 eV too high. So a change in the barrier for electrons between insulators was no better than predicting none.", "caveats": ["By our own rule, a cell is partly crystallised if its cations' strongest Bragg peak is over half a perfect crystal's. Glassy ones have 0.15 to 0.4 of it, and some lie between.", "The hybrid's gaps of these glasses can miss those of real films by about 2 eV either way. Silica's is 9.9 eV against a measured 8.9 (Afanas'ev and Stesmans, 2000), and MgO's barriers on GaN are 2.3 eV for holes and 0.1 for electrons, against a measured 1.2 and 2.8 (Supardan and colleagues, 2019)."], "quench_ps": 13.8, "partly_crystallised": false, "density_g_cm3": 4.841, "optical_permittivity_zz": 3.966, "gap_ev": {"r2scan": 3.635, "hse06": 4.679, "dielectric_dependent_pbe0": 5.462, "dielectric_dependent_pbe0_with_vibrations": 5.206}, "cations": {"Nb": {"anions_around": 5.529, "median_bond_angstrom": 1.957}, "Ta": {"anions_around": 5.182, "median_bond_angstrom": 1.922}}, "largest_force_left_ev_angstrom": 0.021, "structure_from_learned_potential": {"lattice_angstrom": [[11.768, 0.0, 0.0], [0.0, 11.768, 0.0], [0.0, 0.0, 11.768]], "sites_fractional": [["O", 0.367, 0.0566, 0.1125], ["Nb", 0.2972, 0.9674, 0.5963], ["Nb", 0.3565, 0.1538, 0.2311], ["O", 0.9608, 0.6129, 0.0068], ["Nb", 0.4949, 0.6349, 0.8844], ["Nb", 0.0848, 0.6378, 0.9129], ["O", 0.1706, 0.6598, 0.7597], ["O", 0.4509, 0.7103, 0.2472], ["O", 0.6452, 0.6195, 0.8395], ["O", 0.9939, 0.7229, 0.4255], ["O", 0.4396, 0.7366, 0.5439], ["O", 0.7205, 0.2769, 0.294], ["O", 0.7127, 0.7355, 0.3689], ["O", 0.9983, 0.996, 0.8791], ["O", 0.2655, 0.2644, 0.5841], ["Ta", 0.8267, 0.6716, 0.0925], ["O", 0.06, 0.2132, 0.4775], ["O", 0.2981, 0.58, 0.5619], ["O", 0.2098, 0.1388, 0.2982], ["Nb", 0.8861, 0.8678, 0.8524], ["O", 0.8262, 0.6247, 0.5532], ["Ta", 0.6697, 0.0915, 0.938], ["O", 0.3908, 0.2974, 0.1739], ["O", 0.5694, 0.2132, 0.5042], ["O", 0.9245, 0.1314, 0.0668], ["O", 0.4091, 0.6422, 0.7524], ["O", 0.5312, 0.9032, 0.1448], ["O", 0.4773, 0.1107, 0.3198], ["O", 0.3755, 0.2377, 0.8964], ["Ta", 0.1281, 0.1847, 0.6321], ["O", 0.3197, 0.8183, 0.0945], ["Ta", 0.0094, 0.1393, 0.9391], ["O", 0.6112, 0.2536, 0.9415], ["Nb", 0.2816, 0.7034, 0.6592], ["O", 0.5688, 0.9019, 0.3795], ["O", 0.6452, 0.3443, 0.7281], ["O", 0.6948, 0.0418, 0.5522], ["Ta", 0.4191, 0.2857, 0.555], ["Nb", 0.0702, 0.0939, 0.3771], ["O", 0.7835, 0.9851, 0.911], ["O", 0.8969, 0.6918, 0.2305], ["Ta", 0.1324, 0.7875, 0.3862], ["Nb", 0.8652, 0.0453, 0.5943], ["O", 0.3224, 0.5165, 0.2229], ["Ta", 0.7531, 0.6079, 0.702], ["O", 0.7242, 0.0662, 0.3165], ["O", 0.6738, 0.1169, 0.7725], ["Nb", 0.84, 0.6568, 0.3948], ["O", 0.7648, 0.5242, 0.0923], ["O", 0.9181, 0.2621, 0.869], ["Ta", 0.7424, 0.4198, 0.2187], ["O", 0.1291, 0.2107, 0.8091], ["O", 0.4262, 0.6115, 0.0353], ["O", 0.2174, 0.8124, 0.5242], ["O", 0.9944, 0.1022, 0.6724], ["O", 0.0627, 0.4801, 0.8539], ["Ta", 0.9667, 0.3831, 0.7775], ["Nb", 0.664, 0.2088, 0.6444], ["O", 0.8158, 0.2129, 0.605], ["O", 0.7072, 0.1158, 0.0952], ["O", 0.4223, 0.0221, 0.5339], ["O", 0.8301, 0.7914, 0.9835], ["O", 0.8077, 0.5065, 0.3374], ["O", 0.3962, 0.3221, 0.3937], ["Nb", 0.5167, 0.3171, 0.8352], ["O", 0.4745, 0.22, 0.6993], ["Ta", 0.4214, 0.917, 0.0169], ["Nb", 0.3162, 0.6632, 0.1407], ["O", 0.1968, 0.6381, 0.0234], ["Nb", 0.8129, 0.1732, 0.2009], ["Nb", 0.2646, 0.1314, 0.8783], ["Nb", 0.5784, 0.7962, 0.2501], ["O", 0.6164, 0.5925, 0.6157], ["O", 0.1592, 0.1408, 0.0035], ["O", 0.4795, 0.4607, 0.8769], ["O", 0.1676, 0.045, 0.5258], ["Nb", 0.4715, 0.5883, 0.5405], ["O", 0.6805, 0.7285, 0.1475], ["O", 0.1097, 0.9293, 0.3304], ["Ta", 0.438, 0.4248, 0.2751], ["O", 0.5813, 0.4366, 0.203], ["O", 0.2553, 0.0815, 0.7126], ["O", 0.4495, 0.4264, 0.6071], ["O", 0.313, 0.9834, 0.9109], ["Nb", 0.6054, 0.0513, 0.4122], ["O", 0.2067, 0.7086, 0.2736], ["O", 0.8242, 0.7312, 0.7644], ["O", 0.3243, 0.8576, 0.7081], ["O", 0.4805, 0.7932, 0.9254], ["O", 0.4932, 0.5309, 0.3935], ["O", 0.0444, 0.3359, 0.6528], ["O", 0.8573, 0.9266, 0.6971], ["O", 0.9514, 0.1333, 0.2808], ["O", 0.843, 0.4787, 0.742], ["O", 0.5375, 0.0155, 0.9441], ["O", 0.9409, 0.0043, 0.4675], ["O", 0.8461, 0.3229, 0.1394], ["O", 0.0267, 0.7813, 0.8742]]}, "structure_after_r2scan": {"lattice_angstrom": [[11.62, 0.018, -0.025], [0.018, 12.152, -0.16], [-0.025, -0.16, 11.394]], "sites_fractional": [["O", 0.3625, 0.0724, 0.082], ["Nb", 0.3073, 0.9709, 0.6019], ["Nb", 0.3503, 0.1556, 0.2189], ["O", 0.9486, 0.61, 0.9835], ["Nb", 0.5021, 0.6251, 0.8845], ["Nb", 0.0858, 0.6455, 0.9094], ["O", 0.1788, 0.677, 0.7596], ["O", 0.4471, 0.7199, 0.2563], ["O", 0.6574, 0.6145, 0.8509], ["O", 0.988, 0.7289, 0.425], ["O", 0.4509, 0.723, 0.5356], ["O", 0.7365, 0.2898, 0.307], ["O", 0.7095, 0.7352, 0.367], ["O", 0.9913, 0.9945, 0.8817], ["O", 0.2681, 0.2509, 0.5898], ["Ta", 0.8179, 0.6667, 0.0806], ["O", 0.0632, 0.2037, 0.4846], ["O", 0.2954, 0.5852, 0.5564], ["O", 0.2084, 0.1308, 0.2946], ["Nb", 0.884, 0.8682, 0.8535], ["O", 0.8279, 0.6198, 0.5487], ["Ta", 0.6673, 0.0892, 0.9392], ["O", 0.3695, 0.2982, 0.1674], ["O", 0.5706, 0.2203, 0.5011], ["O", 0.9089, 0.1332, 0.0606], ["O", 0.4192, 0.638, 0.7451], ["O", 0.5288, 0.9049, 0.1422], ["O", 0.4728, 0.1124, 0.3082], ["O", 0.3726, 0.2331, 0.9016], ["Ta", 0.1339, 0.1732, 0.6444], ["O", 0.3241, 0.8192, 0.0917], ["Ta", 0.0073, 0.1378, 0.9378], ["O", 0.6052, 0.2497, 0.9482], ["Nb", 0.2902, 0.709, 0.653], ["O", 0.5753, 0.9084, 0.3797], ["O", 0.6476, 0.348, 0.7382], ["O", 0.6862, 0.0491, 0.5627], ["Ta", 0.4185, 0.2865, 0.5539], ["Nb", 0.0678, 0.0899, 0.3772], ["O", 0.7717, 0.9754, 0.9157], ["O", 0.8935, 0.6893, 0.2197], ["Ta", 0.1264, 0.7944, 0.3889], ["Nb", 0.859, 0.0485, 0.6003], ["O", 0.323, 0.5231, 0.2197], ["Ta", 0.7628, 0.6038, 0.7033], ["O", 0.7177, 0.0819, 0.3247], ["O", 0.705, 0.1324, 0.7793], ["Nb", 0.8377, 0.6558, 0.3879], ["O", 0.7563, 0.5224, 0.0843], ["O", 0.9379, 0.278, 0.8827], ["Ta", 0.7348, 0.4182, 0.2082], ["O", 0.1407, 0.194, 0.8245], ["O", 0.427, 0.62, 0.0357], ["O", 0.2184, 0.8167, 0.5278], ["O", 0.9875, 0.1083, 0.6863], ["O", 0.0873, 0.4894, 0.8491], ["Ta", 0.982, 0.3908, 0.7861], ["Nb", 0.6706, 0.2195, 0.6476], ["O", 0.8175, 0.2173, 0.5923], ["O", 0.6919, 0.1152, 0.1039], ["O", 0.4269, 0.0288, 0.5271], ["O", 0.8269, 0.7917, 0.9845], ["O", 0.8048, 0.5112, 0.3262], ["O", 0.3871, 0.3218, 0.3914], ["Nb", 0.511, 0.3155, 0.8442], ["O", 0.4821, 0.2208, 0.702], ["Ta", 0.4276, 0.9073, 0.003], ["Nb", 0.3158, 0.6722, 0.1457], ["O", 0.1885, 0.6464, 0.0326], ["Nb", 0.8057, 0.1789, 0.2044], ["Nb", 0.2714, 0.1164, 0.9069], ["Nb", 0.5783, 0.7999, 0.2499], ["O", 0.6214, 0.5783, 0.6204], ["O", 0.1496, 0.1311, 0.0229], ["O", 0.481, 0.4613, 0.8836], ["O", 0.1671, 0.038, 0.534], ["Nb", 0.4755, 0.5788, 0.5436], ["O", 0.6692, 0.7238, 0.1385], ["O", 0.1034, 0.9295, 0.3284], ["Ta", 0.4283, 0.4213, 0.2694], ["O", 0.5714, 0.4187, 0.191], ["O", 0.2686, 0.0766, 0.7236], ["O", 0.4394, 0.4242, 0.613], ["O", 0.3044, 0.9639, 0.9055], ["Nb", 0.5958, 0.0563, 0.4177], ["O", 0.2039, 0.7135, 0.2771], ["O", 0.8272, 0.7313, 0.7605], ["O", 0.3518, 0.8575, 0.698], ["O", 0.4877, 0.7873, 0.9185], ["O", 0.497, 0.5176, 0.3922], ["O", 0.0591, 0.3249, 0.6662], ["O", 0.855, 0.9269, 0.6951], ["O", 0.9501, 0.1373, 0.2792], ["O", 0.857, 0.4816, 0.7409], ["O", 0.5316, 0.0164, 0.9257], ["O", 0.9354, 0.0084, 0.4691], ["O", 0.8232, 0.3167, 0.1185], ["O", 0.0266, 0.7861, 0.8788]]}, "run_times": ["r²SCAN and HSE06 on the channel's crystal in our DFT code (8 atoms): 8 s on 16 vCPUs (Intel Xeon).", "melt and quench of the insulator on the channel with PET-MAD, 10 runs (278 atoms): 1,050 to 1,854 s each on 16 vCPUs (AMD EPYC).", "r²SCAN relaxation of the stack in our DFT code, 10 runs (374 atoms): 316 to 872 s each on 16 vCPUs (Intel Xeon).", "melt, quench and vibrations of the glass with PET-MAD, on its energy's gradient, 6 runs (98 atoms): 3,064 to 4,422 s each on 4 vCPUs (AMD EPYC).", "r²SCAN relaxation of the glass in our DFT code, 6 runs (98 atoms): 240 to 503 s each on 16 vCPUs (AMD EPYC, Intel Xeon).", "levels of the glass in our DFT code, once with HSE06 and twice with dielectric-dependent PBE0, 6 runs (98 atoms): 241 to 470 s each on 16 vCPUs (AMD EPYC, Intel Xeon)."]}